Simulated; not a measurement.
{"formula": "K2CdTe2", "space_group": "Ibam", "property": "band gap", "method": {"name": "HSE06, without phonons or spin–orbit coupling, but for the values that name the coupling", "program": "dft", "known_error": "In our tests on 150 semiconductors to which it gave 1 to 4 eV, HSE06 missed the measured gap by 0.3 eV on average, and was up to about 1 eV too narrow in ionic ones."}, "notes": ["The change that spin–orbit coupling makes to the gap is from HSE06 made self-consistent with it.", "In our tests on 16 gaps under 4 eV, HSE06 with the coupling was 0.2 eV narrower than measured on average, and it can be 1 eV narrower in an ionic crystal."], "values": {"band_gap_eV": 2.74, "gap_type": "direct", "valence_top_at": "Γ", "conduction_bottom_at": "Γ", "least_direct_gap_eV": 2.74, "band_gap_with_spin_orbit_eV": 2.48, "least_direct_gap_with_spin_orbit_eV": 2.48}, "structure": {"cell": {"a": 7.417, "b": 14.177, "c": 7.115}, "sites": [["K", "8j", 0.182, 0.3595, 0], ["Cd", "4a", 0, 0, 0.25], ["Te", "8j", 0.2096, 0.1135, 0]], "relaxed_in": "r²SCAN+rVV10", "starting_structure": "a calculated one, made by putting other elements into a structure from the Materials Project or the Crystallography Open Database and relaxing it with the learned potential PET-OMat"}, "ground_state": {"method": "r²SCAN+rVV10", "program": "dft", "energy_above_hull_meV_per_atom": 0, "band_gap_eV": 2.34, "band_gap_with_spin_orbit_eV": 2.11, "magnetic_order": "none"}, "run_times": {"this_property": ["HSE06 single point with band energies (10 atoms, 32 k-points, bands at 3 k-points): 26 s on 16 vCPUs (AMD EPYC).", "HSE06 single point (10 atoms, 16 k-points): 8 s on 16 vCPUs (AMD EPYC).", "HSE06+SOC single point (10 atoms, 16 k-points): 55 s on 16 vCPUs (AMD EPYC).", "Together these used 24 vCPU-minutes."]}}